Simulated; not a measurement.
{"formula": "TiCoP", "space_group": "Pnma", "property": "optical response and colour of a metal", "method": {"name": "r²SCAN", "program": "dft", "known_error": "In our tests on 21 metals, its reflectance near 633 nm missed the measured one by 4 percentage points in the median, but by 19 to 28 in copper, TiN and AuAl₂, and in an earlier test by 38 in VN."}, "notes": ["The spectrum is that of independent particles, without local fields or spin–orbit coupling. The free electrons' damping isn't calculated, but taken as 0.1 eV. The transitions between bands are smeared by 0.1 eV, and their lifetimes, which would smooth peaks and dips, are left out.", "A reflectance is a flat surface's at normal incidence, and the colour is that of its mirror reflection in daylight. They and ε are means over polarisations. The film is free-standing and has that mean ε, and the sunlight is AM1.5G. The sphere is far smaller than the wavelength, and a value for a range is a mean over photon energy. The dip is the lowest clear local minimum from 390 to 750 nm, and its place is only rough."], "caution": "Some of these results are doubtful; see the notes after them.", "structure": {"cell": {"a": 6.001, "b": 3.532, "c": 6.789}, "sites": [["Ti", "4c", 0.0234, 0.25, 0.1791], ["Co", "4c", 0.1388, 0.25, 0.5627], ["P", "4c", 0.2678, 0.25, 0.8795]], "relaxed_in": "r²SCAN", "starting_structure": "a calculated one from the Materials Project"}, "values": {"unscreened_plasma_energy_of_free_electrons_eV": null, "polarisation_of_plasmon_and_onset": "none, as they are those of the mean ε", "lowest_plasmon_eV": null, "interband_onset_eV": null, "reflectance_percent": {"450 nm": 53, "550 nm": 50, "633 nm": 56, "650 nm": 56}, "permittivity_at_633_nm": {"ε1": 1.6, "ε2": 26}, "dip_in_reflectance": {"wavelength_nm": 550, "reflectance_percent": 50}, "interband_ε2": {"0.5 eV": 37, "0.75 eV": 25, "1 eV": 37, "1.25 eV": 41, "1.5 eV": 35, "2 eV": 24, "3 eV": 16, "5 eV": 8.8}, "colour_CIELAB": {"L*": 77, "a*": 2, "b*": -1, "C*": 2}, "sunlight_absorbed_by_an_opaque_piece_percent": 44, "daylight_through_a_10_nm_film_percent": 21, "width_of_hyperbolic_range_eV": 0.0, "absorption_of_a_small_sphere_in_water_um2_per_um3": {"400 to 700 nm": 12, "700 to 1350 nm": 3.4}, "mean_interband_ε2_from_800_to_2500_nm": 35}, "ground_state": {"method": "r²SCAN", "program": "dft", "energy_above_hull_meV_per_atom": 0, "magnetic_order": "none"}, "notes_on_the_results": {"notes": ["In this method it is a semimetal, whose few free carriers depend on how the Fermi level is smeared. Their plasma energy comes out about 1.2 eV (1.0 along a, 1.3 along b and 1.2 along c), which is too rough to count as a value, and the plasmon gets none either.", "Up to 8 eV, the mean ε₂ of the transitions between bands has a local peak of 41 at 1.3 eV. It is already over 1 at 0.3 eV, the lowest energy that is looked at, so no onset is given.", "At 633 nm, by axis, ε is 3.9 + 16i along a, −0.54 + 26i along b and 1.4 + 35i along c. Depending on the polarisation, it reflects 47% along a, 58% along b and 62% along c, a contrast of 15 points.", "The absorption of a small sphere of it in water has no strong, clear peak between 0.5 and 5 eV, but rises to 48 μm² per μm³ by 5 eV. The sphere's plasmon needs ε₁ near −3.5 and a small ε₂.", "From 3.56 eV to 4.86 eV, ε₁ is negative for one polarisation and positive for another, and that is the widest of several such stretches. But to count as hyperbolic it has to be larger in size than ε₂ in both, and no such range is 0.05 eV wide. Within that stretch it comes nearest at 4.72 eV, where ε is −1.4 + 8.4i along a, 2.1 + 12i along b and 1.0 + 8.8i along c."]}, "run_times": {"this_property": ["r²SCAN single point with independent-particle optics (12 atoms, 450 k-points, 87 empty bands): 29 min on 4 vCPUs (AMD EPYC)."]}}